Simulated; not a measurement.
{"formula": "La2Mg17", "space_group": "P6_3/mmc", "property": "Bader charges", "method": {"name": "r²SCAN, with Bader's analysis of the density", "program": "our DFT code", "known_error": "In our tests on over 100 crystals, our DFT code's and VASP's mean charges of an element differed by 0.01 e in the median, and by about 0.3 e at most, in perchlorates, where our DFT code's match a calculation with all the electrons."}, "notes": ["A Bader charge is not an oxidation state: in a salt it's usually smaller, and in an alloy it also counts how the atoms share the space.", "Our own script averages the atoms' charges, and gives any maximum of the density on a bond between two like atoms of a non-metal or metalloid to those atoms.", "Electrons between the atoms, as in an electride, count as an atom's unless the density has a maximum there."], "caution": "Some of these results are doubtful; see the notes after them.", "structure": {"cell": {"a": 10.345, "c": 10.146}, "sites": [["La", "2b", 0, 0, 0.25], ["La", "2c", "1/3", "2/3", 0.25], ["Mg", "4f", "1/3", "2/3", 0.6015], ["Mg", "6g", 0.5, 0, 0], ["Mg", "12j", 0.3658, 0.0373, 0.25], ["Mg", "12k", 0.1628, 0.3256, 0.0214]], "relaxed_in": "r²SCAN", "starting_structure": "a calculated one from the Materials Project"}, "values": {"mean_charges_e": {"La": 1.13, "Mg": null}, "mean_basin_volumes_Å3": {"La": 30.9, "Mg": 17.7}, "electrons_outside_the_atoms_per_formula_unit": null}, "ground_state": {"method": "r²SCAN", "program": "our DFT code", "energy_above_hull_meV_per_atom": 0, "magnetic_order": "none"}, "notes_on_the_results": {"notes": ["The density has maxima away from the nuclei, whose 10.82 electrons per formula unit belong to no atom.", "Some are so faint that a small change of the density could remove them. Mg has +0.50 e with them and about −0.13 without, so its charge is not settled.", "The basins leave out 23% of the cell, where the density is under 0.001 electrons per bohr³ or belongs to no atom."]}, "run_times": {"this_property": ["Our DFT code, r²SCAN single point with Bader charges (38 atoms, 5×5×5 k-mesh): 86 s on 16 vCPUs (AMD EPYC)."]}}